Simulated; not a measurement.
{"formula": "Fe2AlO4", "space_group": "I-4m2", "property": "lattice thermal conductivity", "of": {"temperature_K": 300}, "method": {"name": "harmonic phonons by finite displacements in r²SCAN+U", "program": "Our DFT code for the forces and phonopy 4.13 for the interpolation, with our own scripts for the force constants and sums", "known_error": "In our tests of r²SCAN, 11 of 136 crystals with a measured structure had an imaginary mode, and in 7 crystals whose lowest mode was at 20i to 73i cm⁻¹, VASP's lay within 9 cm⁻¹ of it."}, "notes": ["Wavevectors q are in the reciprocal axes of the conventional cell.", "The remaining notes are on the crystal's structure and ground state.", "In our tests on oxides, the gap in r²SCAN with a U missed measured ones by 0.5 eV on average, and was about as often too wide as too narrow.", "r²SCAN+U can choose the wrong magnetic order, or give one to a crystal that really has none.", "With a U, an order of the d orbitals can distort a crystal far more than it really does."], "caution": "Some of these results are doubtful; see the notes after them.", "values": {"conductivity_W_per_m_K": null}, "structure": {"cell": {"a": 5.88, "c": 8.252}, "sites": [["Fe", "8i", 0.2445, 0, 0.3742], ["Al", "2a", 0, 0, 0], ["Al", "2c", 0, 0.5, 0.25], ["O", "8i", 0.2482, 0, 0.1271], ["O", "8i", 0.2542, 0, 0.6231]], "relaxed_in": "r²SCAN+U (U = 2.5 eV on Fe)", "starting_structure": "a calculated one from the Materials Project"}, "ground_state": {"method": "r²SCAN+U", "program": "our DFT code", "energy_above_hull_meV_per_atom": 63, "magnetic_order": "antiferromagnetic", "kind_of_order_is_decided_in_this_method": false}, "notes_on_the_results": {"notes": ["No conductivity was calculated, since the Boltzmann equation needs every phonon to be real.", "With so small a gap the electrons are smeared by 0.15 eV, as a metal's are, which can put some of them across it.", "There are imaginary modes at 4 of the 4 wavevectors that were calculated. The lowest calculated mode is 692i cm⁻¹ at the zone-boundary point q = (0, 0, 1). It has 95% of its kinetic energy on O. O moves furthest. So the crystal, as calculated, would distort at 0 K.", "With a Hubbard U, so large an imaginary mode probably means that the electrons' calculated state is itself unstable, or nearly so, to an order of charges or orbitals that its cell or symmetry leaves out. It then doesn't show that the real crystal distorts. So none of its frequencies counts as a value.", "Its d or f orbitals are ordered, and how its modes split depends on which of their states the search found.", "The remaining notes are on the crystal's structure and ground state.", "The crystal's structure is within 0.1 Å of space group Fd-3m.", "The crystal's relaxation began in space group Fd-3m with 14 atoms in the primitive cell, and didn't keep that symmetry.", "Another structure of this formula, one from the Materials Project in space group Imma, which starts out like the crystal and relaxes to a lower minimum, lies 6 meV per atom below the crystal.", "Against the structure on which the magnetic orders were first compared, the lowest one's relaxation shifts atoms by up to 0.04 Å."]}, "run_times": {"this_property": ["Our DFT code, r²SCAN+U single point, 60 runs (spin-polarised): from 30 s (28 atoms, 256 k-points) to 15 min (56 atoms, 128 k-points) on 16 vCPUs (AMD EPYC), summing to 7.7 h.", "phonopy, phonon spectrum and thermal properties from given force constants (14 atoms): 2 s on 4 vCPUs (AMD EPYC).", "phonopy, phonon density of states from given force constants (14 atoms): 2 s on 4 vCPUs (AMD EPYC).", "Together these used 123 vCPU-hours."]}}